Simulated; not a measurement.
{"formula": "Hg3(BO3)2", "space_group": "R-3c", "property": "lattice thermal conductivity", "of": {"temperature_K": 300}, "method": {"name": "the phonons' Boltzmann equation with three-phonon, four-phonon and isotope scattering, and wave-like tunnelling between branches, on forces from r²SCAN+rVV10", "program": "The DFT code, phono3py 4.13 and FourPhonon 1.3, with our own scripts for the force constants", "known_error": "In our test of r²SCAN+rVV10 near 300 K on 14 crystals of layers or chains, and none of molecules, it was typically a factor of 1.4 from the measured value, and mostly too high."}, "notes": ["The conductivity is a mean over directions, for the perfect lattice as it is at 0 K, whether or not that survives to this temperature.", "The force constants were fitted to the forces in 64 randomly displaced supercells, with Born charges found by perturbation theory with r²SCAN.", "Across weak bonds the value is the least sure: in three layered crystals, other random supercells moved it by 11 to 24%, and the ratio of the best direction to the worst by up to 37%.", "The strongest bonds set the cubic forces' share, which says little of a loosely held atom.", "The carriers' medians are weighted by the heat that each mode carries, and that of the free path needn't be the product of the other two. These medians follow whichever modes still carry the heat, so more scattering can raise them.", "Branches are counted from the lowest at each wavevector.", "The phonons' mesh has 375 wavevectors, and a listed mode's share of the heat is that of all its equivalent wavevectors together. The modes nearest Γ also stand for the longer waves that the mesh misses, so their shares, and those of the lowest frequencies, depend on the mesh. The four-phonon rates are sampled at random, so the lifetime and share of a mode that is scattered mostly that way can be far off.", "Tunnelling between branches is in the conductivity, and is left out of the shares of the heat and of the medians.", "Wavevectors q are in the reciprocal axes of the conventional cell.", "The values leave out spin–orbit coupling.", "The remaining notes are on the crystal's structure and ground state.", "The gap in r²SCAN+rVV10 is typically 20 to 30% too narrow, by our tests."], "caution": "The crystal's structure or ground state is in some doubt; see the notes after the results.", "values": {"conductivity_W_per_m_K": 2.1, "conductivity_by_axis_W_per_m_K": {"a": 2.4, "b": 2.4, "c": 1.4}, "isotopically_pure_conductivity_W_per_m_K": 2.1, "conductivity_in_100_nm_grains_W_per_m_K": 1.7, "conductivity_by_axis_within_one_100_nm_grain_W_per_m_K": {"a": 2.0, "b": 2.0, "c": 1.1}, "frequency_below_which_heat_is_carried_in_100_nm_grains_cm-1": {"50%": 38, "90%": 226}, "percent_of_heat_by_the_lowest_three_branches_in_100_nm_grains": 59, "lattice_thermal_diffusivity_mm2_per_s": 0.97, "isochoric_heat_capacity_MJ_per_m3_K": 2.14, "heat_carriers": {"median_free_path_nm": 19, "median_speed_km_per_s": 1.4, "median_lifetime_ps": 12, "percent_of_heat_capacity_that_carries_half_the_heat": 1.4}, "frequency_below_which_heat_is_carried_cm-1": {"50%": 34, "90%": 178}, "percent_of_heat_by_frequency_cm-1": {"0 to 50": 69, "50 to 100": 16, "100 to 150": 3, "150 to 200": 2, "200 to 250": 2, "250 to 300": 0, "300 to 350": 2, "over 350": 5}, "percent_of_heat_by_branch": {"1": 21, "2": 29, "3": 17, "4": 2, "5": 1, "6": 1, "7 to 66": 29}, "modes_that_carry_the_most_heat": [{"branch": 2, "at": "q = (1/5, 0, 0)", "equivalent_wavevectors": 6, "frequency_cm-1": 20, "speed_km_per_s": 2.3, "lifetime_ps": 33, "percent_of_heat": 4.8}, {"branch": 3, "at": "q = (1/5, 0, 0)", "equivalent_wavevectors": 6, "frequency_cm-1": 34, "speed_km_per_s": 3.4, "lifetime_ps": 12, "percent_of_heat": 3.8}, {"branch": 2, "at": "q = (0, 1/5, 1/5)", "equivalent_wavevectors": 6, "frequency_cm-1": 24, "speed_km_per_s": 2.2, "lifetime_ps": 33, "percent_of_heat": 3.5}, {"branch": 2, "at": "q = (1/5, 0, 1/5)", "equivalent_wavevectors": 6, "frequency_cm-1": 18, "speed_km_per_s": 2.2, "lifetime_ps": 30, "percent_of_heat": 3.1}, {"branch": 3, "at": "q = (0, 1/5, 1/5)", "equivalent_wavevectors": 6, "frequency_cm-1": 33, "speed_km_per_s": 3.3, "lifetime_ps": 12, "percent_of_heat": 2.8}, {"branch": 3, "at": "q = (1/5, 0, 1/5)", "equivalent_wavevectors": 6, "frequency_cm-1": 37, "speed_km_per_s": 3.2, "lifetime_ps": 12, "percent_of_heat": 2.5}, {"branch": 3, "at": "q = (0, 0, 1/5)", "equivalent_wavevectors": 2, "frequency_cm-1": 11, "speed_km_per_s": 2.1, "lifetime_ps": 97, "percent_of_heat": 2.2}, {"branch": 2, "at": "q = (0, 1/5, 2/5)", "equivalent_wavevectors": 6, "frequency_cm-1": 28, "speed_km_per_s": 2.1, "lifetime_ps": 28, "percent_of_heat": 2.0}], "heat_capacity_weighted_anharmonic_linewidth_percent_of_frequency": 2.7, "cubic_forces_at_classical_thermal_displacements_percent_of_harmonic": 15, "four_phonon_percent_of_heat_carrying_phonons_scattering": 21, "tunnelling_percent_of_conductivity": 15}, "structure": {"cell": {"a": 8.983, "c": 12.519}, "sites": [["Hg", "18e", 0.358, 0, 0.25], ["B", "12c", 0, 0, 0.1149], ["O", "36f", 0.0768, 0.1761, 0.3855]], "relaxed_in": "r²SCAN+rVV10", "starting_structure": "a measured one from the Crystallography Open Database"}, "ground_state": {"method": "r²SCAN+rVV10", "program": "dft", "energy_above_hull_meV_per_atom": 0, "magnetic_order": "none"}, "notes_on_the_results": {"notes": ["The conductivity would be 25% higher without four-phonon scattering, and unchanged in the relaxation-time approximation.", "Our own correction for the longest sound waves, which phono3py's mesh samples poorly, gives 10% of the conductivity.", "The grains' walls are taken to scatter every phonon. The conductivity in grains includes 0.29 W/(m K) of tunnelling, which was calculated again with the walls' scattering added to the modes' widths. The values by axis within one grain include tunnelling.", "Tunnelling isn't calculated again for the mean values without four-phonon scattering and with one isotope of each element, but is held at 0.31 W/(m K).", "By the fitted force constants, the lowest optical mode at Γ is 53 cm⁻¹, moving the atoms mostly along c, with 96% of its kinetic energy on Hg; and the lowest mode of the waves that double the cell, at q = (1/2, 0, 1/2), is 31 cm⁻¹, moving the atoms mostly along c, with 85% of its kinetic energy on Hg and 13% on O. Under 40 cm⁻¹ the fit can be off by tens of cm⁻¹, and can hide a weak instability. A mode can be low because its atoms are heavy, so these shares needn't show which atom is held most loosely.", "A separate calculation of its harmonic spectrum, by frozen waves, found no imaginary mode at its own wavevectors.", "The remaining notes are on the crystal's structure and ground state.", "Learned potentials relaxed some other structures of this formula and put them higher, and DFT didn't calculate them, so one may still be lower."]}, "run_times": {"this_property": ["Drawing of randomly displaced supercells: 2 s on 4 vCPUs (AMD EPYC).", "r²SCAN+rVV10 single point, 68 runs: from 7 s (66 atoms, 4 k-points) to 38 s (110 atoms, 2×2×2 k-mesh) on 16 vCPUs, summing to 19 min.", "r²SCAN DFPT permittivity and Born charges with their ground state (22 atoms, 54 k-points, further k-points of its own for the field's response): 21 s on 16 vCPUs (AMD EPYC).", "phono3py and FourPhonon, phonon Boltzmann transport with three-phonon scattering and randomly sampled four-phonon processes, after a fit of force constants to given forces (22 atoms, 375 three-phonon q-points): 5.2 min on 16 vCPUs (AMD EPYC).", "Together these used 6.5 vCPU-hours."]}}